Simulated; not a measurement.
{"formula": "MgZn2S3", "space_group": "Cmc2_1", "property": "quasiparticle band gap", "method": {"name": "G₀W₀ from r²SCAN, without phonons or spin–orbit coupling, but for the values that name the coupling", "program": "dft", "known_error": "In our tests on 44 semiconductors without heavy atoms, none an oxide, G₀W₀ from r²SCAN missed the measured band gap by 0.15 eV on average, and was more often too wide."}, "notes": ["For the gap with spin–orbit coupling, each band edge is moved as the coupling moves it in r²SCAN.", "Excitons absorb light below this gap: by some tens of meV in a covalent semiconductor, by up to several tenths of an eV in an oxide, and by 1 to 4 eV where molecular ions or separate groups, such as NO₂⁻ or VO₄³⁻, hold them.", "The DFT code gives the quasiparticle levels, and our own scripts extrapolate them in plane waves and k-points and interpolate them onto a denser mesh of k-points."], "values": {"band_gap_eV": 4.33, "gap_type": "direct", "valence_top_at": "Γ", "conduction_bottom_at": "Γ", "least_direct_gap_eV": 4.33, "numerical_error_eV": 0.06, "quasiparticle_weight_at_valence_top": 0.78, "quasiparticle_weight_at_conduction_bottom": 0.82, "gap_between_the_same_states_in_r²SCAN_eV": 3.25, "gap_between_the_same_states_with_bare_exchange_eV": 10.4, "band_gap_with_spin_orbit_eV": 4.32, "least_direct_gap_with_spin_orbit_eV": 4.32}, "structure": {"cell": {"a": 11.644, "b": 6.723, "c": 6.317}, "sites": [["Mg", "4a", 0, 0.1704, 0], ["Zn", "8b", 0.1686, 0.3349, 0.4986], ["S", "4a", 0, 0.1779, 0.6125], ["S", "8b", 0.1726, 0.3394, 0.1278]], "relaxed_in": "r²SCAN", "starting_structure": "a calculated one from the Alexandria database"}, "ground_state": {"method": "r²SCAN", "program": "dft", "energy_above_hull_meV_per_atom": 17, "band_gap_eV": 3.25, "magnetic_order": "none"}, "notes_on_the_results": {"notes": ["On 32 k-points, with the screening and the empty bands cut off at 100 eV, G₀W₀'s gap is an unconverged 4.25 eV. Extrapolating the mesh, from 8 and 32 points, changes that by +0.01 eV. Extrapolating the basis, by runs with harder PAW files and cutoffs of up to 260 eV on a coarser mesh, and by a remainder that is fitted to higher cutoffs in small cells, changes it by +0.07 eV. The numerical error is about ±0.06 eV, mostly from the basis.", "Spin–orbit coupling changes r²SCAN's gap by under 0.02 eV."]}, "run_times": {"this_property": ["G₀W₀@r²SCAN quasiparticle energies with their ground state, 4 runs (12 atoms): from 20 s (6 k-points, 613 bands, 100 eV screening cutoff) to 1.7 min (6 k-points, 1,258 bands, 165 eV screening cutoff) on 4 vCPUs (Intel Xeon), summing to 3.0 min.", "G₀W₀@r²SCAN quasiparticle energies with their ground state, 2 runs (12 atoms): 60 s (32 k-points, 613 bands, 100 eV screening cutoff) and 7.0 min (6 k-points, 2,422 bands, 260 eV screening cutoff) on 16 vCPUs (Intel Xeon).", "r²SCAN single point with band energies (12 atoms, 36 k-points, bands at 8 k-points): 10 s on 4 vCPUs (Intel Xeon 6975P-C).", "r²SCAN+SOC single point with band energies (12 atoms, 36 k-points, with a search for the band edges over many further k-points): 23 s on 4 vCPUs (AMD EPYC 9R45).", "Together these used 2.4 vCPU-hours."]}}